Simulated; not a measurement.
{"fragment": "Cu(CH3N(CH2)CH2CH(CH3)O)(dmap)", "formula": "CuC10H23N2O2", "abbreviations": {"dmap": "1-dimethylamino-2-propoxide, C5H12NO"}, "face": "θ-CuAl₂(101)", "about": "Part of a network of reactions for the thermal atomic layer deposition of CuAl2 on itself. The slab was cut from the crystal at rev-vdW-DF2's lattice (a = 6.044, c = 4.870 Å), and is 6.3 Å thick, with its lowest 42% of atoms held and Al and Cu outermost. In rev-vdW-DF2 its surface energy is 20% above that of the lowest face that was tried, (001), at chemical potentials midway between those of the film's equilibria with its two neighbouring solids. In rev-vdW-DF2's tests of this slab with Cl, CO and an adatom, a finer k-mesh than the energies' moved an energy of adsorption by up to 0.03 eV (2.5%), a wider cell (where the site was the same) by 0.01 eV (1.1%), and more held layers by 0.11 eV (10.4%), where the percentages are of those energies' mean size. By rev-vdW-DF2's static energies this ending would take up more Al even at the film's Al-poor limit, so a lone fragment here binds to a face that would probably be partly covered. The film is taken to be this form of the crystal, though it may grow in another, or be amorphous.", "method": "Plane-wave PAW DFT. rev-vdW-DF2 made the structures and vibrations, from starts that learned potentials proposed, and r²SCAN+rVV10, optB88-vdW and RPBE are single points on those structures. optB88-vdW is close kin to rev-vdW-DF2, so their agreement shows little, and RPBE has no dispersion, so it binds large fragments too weakly. A star marks what is adsorbed. Each fragment is alone in its cell on a clean face, where a film that grows is crowded and rough. Energies are electronic, with no zero-point energy unless they say so. The slab is Al64Cu32, with its lowest 40 atoms held, in a cell of 1.88 nm² by 25 Å, with a dipole correction. Its k-mesh is 2×2 shifted for structures and 2×2 shifted for energies, which are extrapolated from a Gaussian smearing of 0.2 eV. Each energy had a search for lower electronic states. rev-vdW-DF2's also tested for a magnet, and the other methods have spin only where it found one. Free molecules and solids were relaxed in rev-vdW-DF2 too, in cells and meshes of their own, and each method has one cutoff for them and the slab. Atoms count as bonded within 1.22 times the sum of their covalent radii plus 0.1 Å, and hollows of different stacking aren't told apart. Wavenumbers are with the slab held still, so by the reduced mass the stretch of a bond to one of its atoms is too low, by up to about half where that atom is much the lighter.", "search": "The learned potential PET-MAD relaxed 112 starts, which were made by docking it at random sites. It then tried 96 changes to the lowest. Another learned potential relaxed 144 more starts. DFT relaxed 5 of the proposed structures.", "known_errors": ["Against 9 binding energies of H, O and small molecules on Ru, Rh and Ir, derived from measurements, the mean absolute error was 0.33 eV (29% of the mean size) in rev-vdW-DF2, 0.49 (43%) in r²SCAN+rVV10, 0.33 (29%) in optB88-vdW and 0.29 (25%) in RPBE. In rev-vdW-DF2, all of them were too strong. RPBE's error is mostly that of NH₃ and two alkanes, which it binds too weakly or not at all. In rev-vdW-DF2, 7 differences between them of over 0.2 eV (0.61 on average) were 25% off, and 100% had the right sign. So rev-vdW-DF2 missed our pass mark (0.2 eV and 25%, with differences under 50% off and 85% right in sign). Trends between faces are barely tested. No measured case had a halogen, a precursor or a large ligand, or was on Mo or a compound.", "In all 26 whole reactions that were checked against tabulated enthalpies (of metal halides, carbonyls and RuO₄), all four methods put the way from the gaseous precursor to the film too far uphill, by a mean 1.6 to 1.9 eV a molecule (47% to 57% of the mean size). Their spread doesn't show this error, and how it's shared among the steps is unknown.", "A random 75 early fragments were searched again, about three times as hard and from another seed. In rev-vdW-DF2 that found a state over 0.1 eV lower (3% of a mean formation energy) in 6 of them, by at most 0.8 eV. The larger ones among them had had about 50 to 65 starts on PET-MAD, where later ones have 112."], "first_starts_that_became_something_else_on_PET-MAD": {"Cu(dmap)* + CH3N(CH2)CH2CH(CH3)O*": 27, "Cu(CH3N(CH2)CH2CH(CH3)O)* + dmap*": 8}, "formation_energy_eV": {"reaction": "Cu(solid) + 10 CH4(g) + 2 NH3(g) + 2 H2O(g) → Cu(CH3N(CH2)CH2CH(CH3)O)(dmap)* + 13.5 H2(g)", "rev-vdW-DF2": 6.9, "r²SCAN+rVV10": 7.7, "optB88-vdW": 6.42, "RPBE": 11.56, "range": "5.14 eV, 63% of their mean size (1.28 eV without RPBE)", "signs": "agree"}, "in_rev-vdW-DF2": {"bonded": "Cu to 2 Al and 1 Cu; C to 1 Al; O to 1 Al; O to 1 Al and 1 Cu", "bonds_to_the_slab_Å": {"Cu1–Cu(s)": [2.39], "Cu1–Al(s)": [2.58, 2.77], "C2–Al(s)": [2.02], "O19–Al(s)": [1.81], "O26–Al(s)": [1.78], "O26–Cu(s)": [2.15]}, "own_bonds_Å": {"Cu1–N5": 2.19, "C2–N5": 1.5, "N5–C6": 1.48, "N5–C10": 1.48, "C10–C13": 1.52, "C13–C15": 1.52, "C13–O19": 1.43, "C20–C24": 1.52, "C24–O26": 1.43, "C24–C27": 1.54, "Cu1–N30": 2.27, "C27–N30": 1.49, "N30–C31": 1.48, "N30–C35": 1.48}, "bader_charge_e": -2.11, "bader_charges_e": {"Cu1": 0.17, "C2": -0.35, "N5": -0.92, "C6": 0.31, "C10": 0.32, "C13": 0.5, "C15": 0.01, "O19": -1.31, "C20": 0.02, "C24": 0.5, "O26": -1.33, "C27": 0.29, "N30": -0.93, "C31": 0.29, "C35": 0.31}, "work_function_eV": {"clean": 4.58, "with_it": 3.44}, "d_band_centre_of_the_bonded_atoms_when_clean_eV": -3.3, "largest_move_of_a_slab_atom_Å": 0.8, "poses_and_their_eV_above_it_on_the_structures_mesh": [["Cu to 2 Al and 1 Cu; C to 1 Al; O to 1 Al; O to 1 Al and 1 Cu", 0.0], ["Cu to 1 Al and 1 Cu; C to 1 Al; O to 1 Al (×2); N to 1 Al", 0.01], ["Cu to 1 Al and 1 Cu; N to 1 Al; O to 2 Al; O to 1 Al", 0.12]], "structure_Å": "Cu1 0.00 0.00 1.57; C2 1.45 2.79 1.88; H3 1.44 3.72 2.49; H4 2.51 2.52 1.76; N5 0.82 1.70 2.69; C6 1.82 1.27 3.69; H7 2.20 2.14 4.26; H8 2.66 0.79 3.17; H9 1.38 0.56 4.40; C10 -0.38 2.21 3.40; H11 -0.70 1.43 4.11; H12 -0.10 3.11 3.99; C13 -1.56 2.56 2.51; H14 -1.27 3.43 1.88; C15 -2.75 2.97 3.36; H16 -3.09 2.13 3.98; H17 -2.50 3.82 4.02; H18 -3.59 3.28 2.72; O19 -1.89 1.45 1.66; C20 1.88 -4.18 3.25; H21 1.65 -4.18 4.33; H22 2.97 -4.23 3.12; H23 1.43 -5.07 2.80; C24 1.33 -2.92 2.60; H25 1.77 -2.03 3.09; O26 1.77 -2.88 1.23; C27 -0.20 -2.83 2.70; H28 -0.64 -3.05 1.71; H29 -0.59 -3.59 3.41; N30 -0.69 -1.49 3.14; C31 -2.16 -1.46 3.08; H32 -2.59 -2.26 3.72; H33 -2.50 -1.61 2.05; H34 -2.52 -0.48 3.43; C35 -0.32 -1.33 4.56; H36 0.77 -1.38 4.70; H37 -0.68 -0.37 4.94; H38 -0.78 -2.13 5.16; Al(s) -1.05 -0.81 -0.65; Cu(s) 1.07 0.64 -0.47; Al(s) 1.61 -1.62 -0.01; Al(s) 0.93 3.22 -0.02; Al(s) -2.84 1.67 0.14; Cu(s) 1.51 -4.39 -0.28"}, "doubts": ["Some of these results are doubtful; see the notes after them."], "notes_on_the_results": {"doubts": ["It moves an atom of the slab by 0.8 Å, so it doesn't simply lie on the face as that was cut.", "In DFT 2 of its 5 starts didn't stay whole, and the lowest of those became Cu(dmap)* + CH3N(CH2)CH2CH(CH3)O*, so this minimum may be a high and short-lived one, whose energy is no guide to how strongly the face binds it."]}, "run_times": ["a search for a fragment's poses with the learned potential PET-MAD (134 atoms): 1,511 s on 16 vCPUs (AMD EPYC).", "relaxations with a learned potential, and not DFT (134 atoms): 50 s on one shared H100.", "rev-vdW-DF2 relaxation of a slab, 6 runs (96 to 134 atoms): 142 to 1,515 s each on 16 vCPUs (AMD EPYC, Intel Xeon).", "rev-vdW-DF2 single point on a slab, with a search for lower electronic states, 4 runs (96 to 134 atoms): 40 to 657 s each on 16 vCPUs (AMD EPYC, Intel Xeon).", "r²SCAN+rVV10 single point on a slab, with a search for lower electronic states, 2 runs (96 to 134 atoms): 136 to 145 s each on 16 vCPUs (AMD EPYC, Intel Xeon).", "optB88-vdW single point on a slab, with a search for lower electronic states, 2 runs (96 to 134 atoms): 31 to 112 s each on 16 vCPUs (AMD EPYC, Intel Xeon).", "RPBE single point on a slab, with a search for lower electronic states, 2 runs (96 to 134 atoms): 27 to 39 s each on 16 vCPUs (AMD EPYC).", "rev-vdW-DF2 force constants of an adsorbate by finite differences in the DFT code, 7 runs (134 atoms): 1,048 to 2,428 s each on 16 vCPUs (AMD EPYC, Intel Xeon)."]}